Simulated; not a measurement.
{"formula": "NaBrO3", "space_group": "P2_13", "property": "orbital make-up of the electronic states", "method": {"name": "r²SCAN, with Löwdin's projections of the states", "program": "our DFT code", "known_error": "In our tests on 61 crystals, our DFT code and VASP agreed within 0.05 eV on a centre and 1 point on a share nine times in ten, but another choice of orbitals often changes a share by 10 to 60% of itself, and typically moves a centre by 0.1 eV, or by 0.3 for an early metal's d and 0.7 for a metal's p."}, "notes": ["Our DFT code projects the states on free atoms' orbitals, made orthogonal by Löwdin's method, and our own script averages over energy, so counts and shares are approximate.", "A shell's centre is the mean energy of the middle 80% of its filled states, over all its element's atoms, and its marks are the means around their 10% and 90% points. Its count includes its share of the bonds, so a formally empty shell has one too.", "What a shell has below the lowest energy that is counted, as in the 2s bands of N, O and F, is left out, so its count can be short.", "Energies are from the valence-band top, and states are counted down to −12 eV. A shell may have gaps between its marks, so its centre is a mean and needn't be a level. Weight in a distant band can pull a mark far out, and the centre too.", "The shares of the highest filled and the lowest empty state are means over any states that are degenerate with them. Those within 0.3 eV can differ, since a flatter band nearby can outweigh that state.", "The rest of the states lies in shells that aren't named, such as most elements' outer s, or in no orbital, as between the atoms. Most metals' empty p shells aren't projected on, so their neighbours' counts and shares take in part of that weight.", "These states are calculated without spin–orbit coupling, which would split Br 4p.", "The remaining notes are on the crystal's structure and ground state.", "The gap in r²SCAN is typically 20 to 30% too narrow, by our tests."], "values": {"filled_shells": {"Br 4p": {"electrons_per_atom": 2.4, "centre_eV": -5.77, "lower_mark_eV": -6.4, "upper_mark_eV": -3.1}, "O 2p": {"electrons_per_atom": 4.8, "centre_eV": -1.99, "lower_mark_eV": -5.9, "upper_mark_eV": -0.4}}, "shares_within_0.3_eV_of_the_valence_band_top_percent": {"O 2p": 87, "Br 4p": 5, "the rest": 8}, "shares_within_0.3_eV_of_the_conduction_band_bottom_percent": {"Br 4p": 46, "O 2p": 36, "the rest": 18}, "shares_of_the_highest_filled_state_percent": {"O 2p": 86, "Br 4p": 6, "the rest": 8}, "shares_of_the_lowest_empty_state_percent": {"Br 4p": 46, "O 2p": 35, "the rest": 18}}, "structure": {"cell": {"a": 6.671}, "sites": [["Na", "4a", 0.0774, 0.0774, 0.0774], ["Br", "4a", 0.4039, 0.4039, 0.4039], ["O", "12b", 0.0058, 0.2147, 0.4017]], "relaxed_in": "r²SCAN", "starting_structure": "a measured one from the Crystallography Open Database"}, "ground_state": {"method": "r²SCAN", "program": "our DFT code", "energy_above_hull_meV_per_atom": 127, "magnetic_order": "none"}, "run_times": {"this_property": ["Our DFT code, r²SCAN single point with density of states (20 atoms, 4×4×4 k-mesh, 9×9×9 k-mesh for the density of states): 21 s on 16 vCPUs (AMD EPYC)."]}}